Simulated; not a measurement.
{"formula": "C6H6O7", "space_group": "P2_12_12_1", "property": "spin–orbit splittings at the band edges", "method": {"name": "r²SCAN with spin–orbit coupling", "program": "dft", "known_error": "In our tests on 11 semiconductors with no atom heavier than tellurium, r²SCAN's split-off energies were typically 5% under the measured ones (in Carrier and Wei, arXiv:cond-mat/0403409), while its gaps are usually too narrow, and its spin splittings have had only one test against measurement (Sakano et al., arXiv:1205.3005)."}, "notes": ["The bands, and so the gap, were made self-consistent with spin–orbit coupling, with no atom moved.", "Coordinates of k are in the reciprocal axes of the conventional cell.", "The remaining notes are on the crystal's structure and ground state.", "In a crystal of molecules, the gap in r²SCAN+rVV10 was typically 35 to 45% narrower than by G₀W₀ in our tests."], "structure": {"cell": {"a": 6.191, "b": 8.369, "c": 13.269}, "sites": [["C", "4a", 0.0412, 0.0059, 0.1917], ["C", "4a", 0.1094, 0.4756, 0.5292], ["C", "4a", 0.1394, 0.8536, 0.1525], ["C", "4a", 0.1731, 0.3839, 0.4347], ["C", "4a", 0.1822, 0.356, 0.8634], ["C", "4a", 0.1948, 0.4907, 0.3389], ["H", "4a", 0.0653, 0.0177, 0.2728], ["H", "4a", 0.0493, 0.624, 0.7849], ["H", "4a", 0.1219, 0.106, 0.155], ["H", "4a", 0.1819, 0.6864, 0.9476], ["H", "4a", 0.2319, 0.5806, 0.6428], ["H", "4a", 0.22, 0.1453, 0.9125], ["O", "4a", 0.0006, 0.7791, 0.09], ["O", "4a", 0.0127, 0.8497, 0.6413], ["O", "4a", 0.0798, 0.986, 0.9453], ["O", "4a", 0.1896, 0.7609, 0.3933], ["O", "4a", 0.1863, 0.2057, 0.6698], ["O", "4a", 0.1986, 0.5994, 0.7643], ["O", "4a", 0.2251, 0.4613, 0.0748]], "relaxed_in": "r²SCAN+rVV10", "starting_structure": "a measured one from the Crystallography Open Database"}, "values": {"r²SCAN_gap_without_the_coupling_eV": 4.91, "r²SCAN_gap_with_the_coupling_eV": 4.91, "valence_top_at": "near k = (0.42, 0, 0)", "conduction_bottom_at": "Γ", "valence_spin_splitting_meV": 1, "conduction_spin_splitting_meV": 0, "conduction_spin_splitting_coefficient_α_eV_Å": "under 0.05"}, "ground_state": {"method": "r²SCAN+rVV10", "program": "dft", "energy_above_hull_meV_per_atom": 155, "magnetic_order": "none"}, "notes_on_the_results": {"notes": ["Without the coupling, neither edge is a threefold level that lies clear of the other bands, so no split-off energy is given.", "Spins at the valence edge: the band's two branches lie 1.4 meV apart. The edge lies 0.085 Å⁻¹ from the zone-boundary point k = (0.5, 0, 0), where time reversal makes them meet, and 4.7 meV higher than the band there. That is more than the splitting, so the edge has been moved by something else, and no linear coefficient describes it.", "Spins at the conduction edge: the band's two branches lie within 1 meV of each other. Near Γ they have no splitting that is linear in k, or one with a coefficient under 0.05 eV Å.", "The remaining notes are on the crystal's structure and ground state.", "Its volume ends 6% smaller than in the measured structure from which it began. The calculation leaves out thermal and zero-point expansion."]}, "run_times": {"this_property": ["r²SCAN single point, 2 runs (76 atoms): 20 s (18 k-points) and 34 s (60 k-points) on 16 vCPUs (Intel Xeon).", "r²SCAN single point with band energies, 3 runs (76 atoms, 18 k-points): from 19 s (bands at 16 k-points) to 34 s (bands at 7 k-points) on 16 vCPUs, summing to 78 s.", "r²SCAN+SOC single point with band energies (76 atoms, 18 k-points, with a search for the band edges over many further k-points): 5.8 min on 16 vCPUs (Intel Xeon).", "Together these used 2.1 vCPU-hours."]}}